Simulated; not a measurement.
{"formula": "Sr3IrO6", "space_group": "R-3", "property": "relaxed structure and formation energy", "method": {"name": "r²SCAN", "program": "dft", "known_error": "On oxides and halides in our tests, it missed measured formation enthalpies by 0.07 eV per atom and volumes by 1% on average. Its competing phases and elements may have used one too. Put on one zero, their energies agreed within 0.13 meV per atom in nine of ten, but about one magnetic run in fifty ended in another state."}, "notes": ["A learned potential took the relaxation's first steps, and DFT finished it. No distortion of lower symmetry was looked for, except any that an order of spins or orbitals brings, so the crystal may be unstable against one.", "The values with spin–orbit coupling rest on a further run, with no atom moved and the spins started along c. All the others leave it out.", "The hull is built from a list of measured and predicted phases of these elements, in the same method. Most of those were relaxed by a learned potential and then loosely by DFT, which in a few left the potential's cell as it was.", "In our tests the cohesive energies of 22 transition metals missed by 0.4 eV per atom on average, and a compound carries its elements' errors in proportion.", "A label such as Ir1 counts that element's sites, in the structure's order.", "The formation energy is relative to fcc Sr (ferromagnetic in r²SCAN, unlike the real metal; the moments lower that metal by about 8 meV per Sr atom), fcc Ir and O₂ molecules.", "With spin–orbit coupling a gap in r²SCAN is usually too narrow, so it needn't be nearer the real one than the gap without.", "The magnetic orders were compared without spin–orbit coupling, which is strong on Ir, and can change which is lowest.", "r²SCAN can choose the wrong magnetic order, or give one to a crystal that really has none."], "caution": "Some of these results are doubtful; see the notes after them.", "values": {"formation_energy_eV_per_atom": -2.268, "energy_above_hull_meV_per_atom": 38, "cohesive_energy_eV_per_atom": 5.22, "band_gap_eV": 0.93, "gap_is_direct": false, "least_direct_gap_eV": 1.05, "density_g_per_cm3": 5.75, "volume_Å3_per_atom": 15.92, "magnetic_order": "ferrimagnetic", "kind_of_order_is_decided_in_this_method": true, "net_moment_μB_per_formula_unit": 0.0, "formation_energy_with_spin_orbit_eV_per_atom": -2.276, "band_gap_with_spin_orbit_eV": 0.79, "dimensions_of_bonding": 3, "is_polar": false, "nearest_neighbours_Å": {"Ir–O": 1.94, "Sr–O": 2.45}, "neighbours": {"Sr": "6 O at 2.45 to 2.57 Å", "Ir1": "6 O at 1.94 Å [IrO₆ octahedron]", "Ir2": "6 O at 1.95 Å [IrO₆ octahedron]", "O1": "1 Ir at 1.94 Å and 3 Sr (1 at 2.47 and 2 at 2.48 Å)", "O2": "1 Ir at 1.95 Å and 3 Sr (1 at 2.45, 1 at 2.51 and 1 at 2.57 Å)"}, "shortest_distances_of_other_pairs_Å": {"Sr–Ir": 3.4, "Sr–Sr": 3.61}, "lowest_mixture_of_other_formulas": [{"formula": "Sr11Ir4O24", "space_group": "I4_1/a", "share_of_atoms": 0.78, "formation_energy_eV_per_atom": -2.206, "structure_is_by_analogy": true}, {"formula": "Sr4IrO6", "space_group": "R-3c", "share_of_atoms": 0.22, "formation_energy_eV_per_atom": -2.502, "structure_is_from": "the Materials Project"}], "energy_above_that_mixture_meV_per_atom": 3}, "structure": {"cell": {"a": 9.841, "c": 11.389}, "sites": [["Sr", "18f", 0.0409, 0.27, 0.2039], ["Ir", "3a", 0, 0, 0], ["Ir", "3b", 0, 0, 0.5], ["O", "18f", 0.0261, 0.1724, 0.9014], ["O", "18f", 0.0255, 0.1768, 0.4059]], "relaxed_in": "r²SCAN", "before_relaxation": {"source": "a calculated one from the Alexandria database", "space_group": "R-3", "cell": {"a": 9.93, "c": 11.523}, "sites": [["Sr", "18f", 0.041, 0.2693, 0.2042], ["Ir", "3a", 0, 0, 0], ["Ir", "3b", 0, 0, 0.5], ["O", "18f", 0.0263, 0.1731, 0.9008], ["O", "18f", 0.0266, 0.1783, 0.406]]}}, "notes_on_the_results": {"notes": ["Through its 6 O, Sr shares edges with 4 Sr and 2 Ir, and corners with 4 Sr (Sr–O–Sr 109 to 120°) and 2 Ir. Through its 6 O, each Ir shares edges with 6 Sr, and corners with 6 Sr.", "The crystal lies 38 meV per atom above another structure of this formula, one built by analogy with a form of Sr₃WO₆, in space group P1. That structure has a formation energy of −2.306 eV per atom and 14.2 Å³ per atom, and is listed with 60 atoms in its primitive cell. On its own mesh of k-points, that structure's gap is 0.7 eV in r²SCAN (a full calculation may find another magnetic order, and a gap that differs by about 1 eV).", "Its opposed Ir moments are equal, as in an antiferromagnet, and it counts as ferrimagnetic only because no symmetry relates their sites.", "The band gap is indirect, from Γ to the zone-boundary point k = (0, 1, 0.5). Both edges of the gap belong to the spin of the negative moments. The least direct gap within one spin lies at the zone-boundary point k = (0.5, 0.5, 0). Here k is in the reciprocal axes of the conventional cell.", "Without a U, the gap in r²SCAN of a compound with moments on an open d shell can be several times too narrow."]}, "run_times": {"relaxation_and_ground_state": ["The learned potential PET-MAD, first guess at the structure, which DFT may not use (20 atoms): 11 s on 4 vCPUs (AMD EPYC).", "r²SCAN single point, 4 runs (20 atoms): from 10 s (32 k-points, spin-polarised) to 17 s (54 k-points, spin-polarised, light settings) on 4 vCPUs, summing to 52 s.", "r²SCAN single point, 11 runs (spin-polarised): from 8 s (20 atoms, 128 k-points) to 62 s (80 atoms, 32 k-points, light settings) on 16 vCPUs (AMD EPYC), summing to 4.0 min.", "r²SCAN relaxation (20 atoms, 54 k-points, spin-polarised, 4 steps): 10 s on 16 vCPUs (AMD EPYC).", "r²SCAN single point with band energies, 3 runs (20 atoms, spin-polarised): from 10 s (54 k-points, bands at 14 k-points) to 25 s (128 k-points, bands at 78 k-points) on 16 vCPUs (AMD EPYC), summing to 48 s.", "r²SCAN+SOC single point with band energies, 2 runs (20 atoms, 54 k-points): 53 s (bands at 14 k-points) and 6.0 min (with a search for the band edges over many further k-points) on 16 vCPUs (AMD EPYC).", "Together these used 3.2 vCPU-hours."]}}